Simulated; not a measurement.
{"material": "A free film of tetragonal (P4₂/nmc) Hf0.5Zr0.5O2 with (112) faces, 8 layers of cations thick, at its crystal's own lattice, with 3 × (O added as a peroxide) on each face of the cell", "series": ["A free film of tetragonal (P4₂/nmc) Hf0.5Zr0.5O2 with (112) faces, 8 layers of cations thick, at its crystal's own lattice, with both faces ended alike. What changes is the ending.", "A free film of a compound in the phase tetragonal (P4₂/nmc) with (112) faces, 8 layers of cations thick, at its crystal's own lattice, with 3 × (O added as a peroxide) on each face of the cell. What changes is the compound.", "A free film of Hf0.5Zr0.5O2 with faces that come from the fluorite cube's {110}, 8 layers of cations thick, at its crystal's own lattice, with 3 × (O added as a peroxide) on each face of the cell. What changes is the phase and its face.", "A free film of tetragonal (P4₂/nmc) Hf0.5Zr0.5O2 with (112) faces, 8 layers of cations thick, at its crystal's own lattice, with n × (O added as a peroxide) on each face of the cell. What changes is the number n."], "method": "Plane-wave PAW DFT in VASP 6.6.1, with static nuclei and a 600 eV cutoff, on a neutral periodic film of Hf8Zr8O38 with 14 Å of vacuum and a dipole correction. It was cut from the crystal's r²SCAN+rVV10 structure (indexed on a cell of 3.580, 3.580 and 5.181 Å at 90.0°, 90.0° and 90.0°), with a face of 5.062 × 7.243 Å at 90.0°. Hf and Zr fill alternate planes, which cross the film. Energies are on a 2×1 k-mesh that is shifted off Γ. Levels are on a 2×2 one with Γ, which can miss a band's edge, and so are HSE06's energies, as differences from r²SCAN+rVV10's. One-shot HSE06 is HSE06's energy and levels on r²SCAN+rVV10's orbitals, without self-consistency. There is no vibrational energy, substrate or electrode. The learned potential PET-MAD, with an electrostatic term of ours, relaxed 445 arrangements of a face on 1 cut of the crystal, with the inside held, and then 48 whole films. It also relaxed 11 starts made from the forms that like films take at another thickness or strain, in a smaller cell or in a like compound, or from its own with Hf and Zr exchanged. This film comes from such a start. With steps from PET-MAD, r²SCAN+rVV10 relaxed 5 structures, and this is the lowest that keeps the phase. The others ended +0.05, +0.07, +0.13 and +0.18 eV from it. No larger cell was searched, and no other phase unless this film or a like one fell into it. Every atom was free, with no symmetry. The other functionals' values are single points on that structure and on its crystal's. By our own marks, a film keeps its phase if at most a twentieth of its middle layers' bonds break, as few are new, and as vectors they lie within 0.3 Å of the crystal's on average, and keep 40% of the differences between their lengths. A bond that moves by over 1.2 Å counts as broken.", "known_errors": ["We have no measured energy for this sort of ending.", "The crystals' ionisation energies in HSE06, one-shot or self-consistent, against 9 from photoemission on oxides and GaN: 7% off on average (our mark is 10%), and 3 are too large in size; the changes between them are 71% off (mark 50%), and 24 of 27 go the right way. This missed our marks.", "A search with twice the effort, from another seed, found a lower form, by over 0.02 J/m², in 3 of 34 films with an ending or moved ions that keep their phase. The largest gain was 0.09 J/m², or 8% of their mean surface energy.", "The records give the forms so found, but a film with no such start may have missed as much.", "In PBEsol, Quantum ESPRESSO's energies for each area differ from VASP's by 1.1% on average, in 82 of our bare films.", "On average over the 306 of our bare Hf0.5Zr0.5O2 films that had both, one-shot HSE06 differs from self-consistent HSE06 by 0.2% in the energy for each area, +0.05 eV (+0.6%) in the ionisation energy and +0.13 eV (+2.4%) in the gap."], "doubts": ["Some of these results are doubtful; see the notes after them."], "thickness_at_the_crystal's_density_nm": 1.45, "r²SCAN+rVV10_phase": "Of the 96 bonds that its middle has as cut, it has broken 4, and it has made 0 new. As vectors they lie 0.21 Å from the crystal's, and have 98% of the differences between their lengths. The coordination there is 6.7. So it keeps its phase.", "energies": {"about": "The film's energy over that of its crystal and the gases, for the area of its two faces, so it's their mean. The cell takes up 3 O2, as free molecules at 0 K.", "surface_energy_J_per_m2": {"r²SCAN+rVV10": 2.252, "r²SCAN": 2.127, "PBEsol": 1.854, "LDA": 1.753, "one-shot HSE06": 2.178, "spread_as_percent_of_the_main_value": 22}, "the_compound's_usual_phase": "monoclinic (P2₁/c)", "the_film's_energy_over_that_phase's_crystal_and_the_gases_meV_per_cation": {"r²SCAN+rVV10": 739.2, "r²SCAN": 722.7, "PBEsol": 637.1, "LDA": 586.1, "one-shot HSE06": 748.9}, "its_own_crystal's_part_of_that_meV_per_cation": {"r²SCAN+rVV10": 94.9, "r²SCAN": 114.1, "PBEsol": 106.6, "LDA": 84.7, "one-shot HSE06": 125.9}, "coverage": "8.18 × (O added as a peroxide) per nm²", "energy_of_the_change_from_the_bare_film_eV": {"for": "each (O added as a peroxide)", "r²SCAN+rVV10": 0.365, "r²SCAN": 0.46, "PBEsol": 0.334, "LDA": 0.09, "one-shot HSE06": 0.6, "methods_agree_on_the_sign": "yes"}}, "r²SCAN+rVV10_stress": {"about": "The film's stress beyond its crystal's, as the mean of its two faces. It's positive where a face would shrink, and x is along the cell's first axis.", "surface_stress_N_per_m": {"xx": -1.35, "yy": 3.31, "xy": -0.02}}, "levels_eV": {"the_top's_vacuum_over_the_bottom's": {"r²SCAN+rVV10": 0.01, "r²SCAN": 0.01, "PBEsol": 0.01, "LDA": 0.01}, "about_the_edges": "Against the vacuum beside each face. The film's own edges are its last filled and first empty levels, wherever in the film they lie. The crystal's edges are those of the bulk, placed by the mean potential at the middle layers' cations, so they leave out surface states and confinement.", "the_film's_own_edges": {"r²SCAN+rVV10": {"top": {"ionisation_energy": 7.34, "electron_affinity": 4.23}, "bottom": {"ionisation_energy": 7.33, "electron_affinity": 4.22}, "gap": 3.11}, "one-shot HSE06": {"top": {"ionisation_energy": 8.23, "electron_affinity": 3.63}, "bottom": {"ionisation_energy": 8.22, "electron_affinity": 3.62}, "gap": 4.61}}, "the_crystal's_edges": {"r²SCAN+rVV10": {"top": {"ionisation_energy": 8.86, "electron_affinity": 4.04}, "bottom": {"ionisation_energy": 8.85, "electron_affinity": 4.04}, "gap": 4.82}, "one-shot HSE06": {"top": {"ionisation_energy": 9.57, "electron_affinity": 3.53}, "bottom": {"ionisation_energy": 9.56, "electron_affinity": 3.52}, "gap": 6.04}}, "a_triplet's_energy_over_this_state_in_r²SCAN+rVV10": "about 3.7. "}, "r²SCAN+rVV10_structure": {"about": "Coordinations are Hoppe's effective ones, with their weighted bond lengths. An anion's charge is Bader's, with its hydrogens'. A face's anions are those down to 1.2 Å under its outer layer of cations.", "space_group_within_0.05_A": "P2_1", "its_cut_leaves_two_like_faces": true, "the_crystal": {"coordination": 6.7, "bond_A": 2.15, "bader_charge_e": 2.68, "anions": ["8 O on 4 cations at 2.22 Å, -1.34 e"]}, "layers_of_cations_from_the_top": {"coordination": [7.1, 6.5, 7.1, 6.3, 6.3, 7.1, 6.5, 7.1], "bond_A": [2.148, 2.12, 2.171, 2.127, 2.127, 2.171, 2.12, 2.148], "bader_charge_e": [2.63, 2.64, 2.69, 2.67, 2.67, 2.7, 2.64, 2.63]}, "spacings_between_them_A": [1.771, 1.792, 1.935, 1.713, 1.935, 1.793, 1.771], "their_changes_from_the_crystal's_percent": [-2.2, -1.0, 6.9, -5.4, 6.9, -1.0, -2.2], "each_face's_anions_and_any_foreign_ones_inside": {"top": ["1 O on 3 cations at 2.07 Å, -1.28 e", "1 O of a peroxide on 1 cation at 2.02 Å, -0.56 e", "4 O of a peroxide on 2 cations at 2.20 Å, -0.66 e", "1 O of a peroxide on 3 cations at 2.18 Å, -0.78 e"], "bottom": ["1 O on 3 cations at 2.07 Å, -1.28 e", "1 O of a peroxide on 1 cation at 2.02 Å, -0.56 e", "4 O of a peroxide on 2 cations at 2.20 Å, -0.66 e", "1 O of a peroxide on 3 cations at 2.18 Å, -0.78 e"]}, "cell_A": [[5.062, 0.0, 0.0], [0.0, 7.243, 0.0], [0.0, 0.0, 30.3]], "fractional_positions": {"O": "0.9761 0.1732 0.7694; 0.9132 0.6023 0.7410; 0.8216 0.0750 0.7349; 0.4085 0.4843 0.7236; 0.4044 0.6871 0.7211; 0.2846 0.0759 0.7020; 0.9025 0.5794 0.6923; 0.7678 0.8879 0.6593; 0.7725 0.2831 0.6537; 0.2660 0.3523 0.6483; 0.2592 0.8085 0.6443; 0.7552 0.5916 0.6057; 0.2157 0.0954 0.5929; 0.7197 0.0541 0.5843; 0.2224 0.5581 0.5800; 0.7368 0.3571 0.5385; 0.2254 0.8450 0.5341; 0.7311 0.7844 0.5284; 0.2438 0.3002 0.5209; 0.7436 0.0835 0.4791; 0.2314 0.5993 0.4715; 0.7257 0.5388 0.4659; 0.2364 0.0267 0.4615; 0.7214 0.8256 0.4201; 0.2191 0.3297 0.4157; 0.7149 0.2885 0.4071; 0.2543 0.7922 0.3943; 0.7588 0.5756 0.3557; 0.7654 0.0315 0.3517; 0.2718 0.1007 0.3463; 0.2673 0.4960 0.3407; 0.4021 0.8046 0.3077; 0.7840 0.3080 0.2980; 0.9040 0.6969 0.2788; 0.9078 0.8998 0.2764; 0.3207 0.3092 0.2651; 0.4126 0.7815 0.2590; 0.4747 0.2109 0.2306", "Zr": "0.0355 0.3110 0.7122; 0.5051 0.5788 0.6583; 0.9853 0.8229 0.5909; 0.4730 0.0687 0.5297; 0.9729 0.3146 0.4703; 0.4850 0.5609 0.4091; 0.0048 0.8050 0.3416; 0.5346 0.0731 0.2878", "Hf": "0.0418 0.8507 0.7073; 0.4830 0.0853 0.6442; 0.9817 0.3356 0.5933; 0.4663 0.5667 0.5268; 0.9661 0.8168 0.4731; 0.4810 0.0482 0.4066; 0.9825 0.2987 0.3558; 0.5416 0.5333 0.2927"}}, "notes_on_the_results": {"doubts": ["The bare film leaves this phase, so the energy of the change from it includes that, and is only rough. "]}, "run_times": ["a crystal's r²SCAN+rVV10 relaxation in VASP, with steps from PET-MAD, 5 runs (12 to 24 atoms): 246 to 776 s each on 16 vCPUs (AMD EPYC, Intel Xeon).", "a search of the faces with the learned potential PET-MAD, 5 runs (48 to 54 atoms): 148 to 285 s each on 16 vCPUs (AMD EPYC, Intel Xeon).", "a film's r²SCAN+rVV10 relaxation in VASP, with steps from PET-MAD, 19 runs (48 to 54 atoms): 244 to 2,304 s each on 16 vCPUs (AMD EPYC, Intel Xeon).", "relaxations with the learned potential PET-MAD, 8 runs (48 to 54 atoms): 47 to 135 s each on 8 vCPUs (AMD EPYC, Intel Xeon).", "a film's single points in VASP, in r²SCAN+rVV10, r²SCAN, PBEsol and the LDA, with Bader's charges by critic2, 2 runs (48 to 54 atoms): 567 to 635 s each on 16 vCPUs (AMD EPYC, Intel Xeon).", "a film's r²SCAN+rVV10 single point in VASP, as a triplet (54 atoms): 1,422 s on 16 vCPUs (AMD EPYC).", "a film's one-shot HSE06 single point in VASP, after one in r²SCAN+rVV10, 2 runs (48 to 54 atoms): 839 to 950 s each on 16 vCPUs (Intel Xeon).", "a crystal's single points in VASP, in r²SCAN+rVV10, r²SCAN, PBEsol and the LDA, with Bader's charges by critic2 (12 atoms): 160 s on 8 vCPUs (Intel Xeon).", "a crystal's one-shot HSE06 single point in VASP, after one in r²SCAN+rVV10, 3 runs (12 atoms): 203 to 254 s each on 8 vCPUs (AMD EPYC).", "a crystal's single points in VASP, in r²SCAN+rVV10, r²SCAN, PBEsol and the LDA, with Bader's charges by critic2, 2 runs (12 atoms): 192 to 322 s each on 16 vCPUs (AMD EPYC).", "a film's HSE06 single point in VASP, after one in r²SCAN+rVV10 (48 atoms): 4,397 s on 32 vCPUs (AMD EPYC).", "a crystal's HSE06 single point in VASP, after one in r²SCAN+rVV10 (12 atoms): 899 s on 32 vCPUs (AMD EPYC).", "a molecule's r²SCAN+rVV10 relaxation in VASP, with steps from PET-MAD, and its single points in the other functionals (2 atoms): 832 s on 16 vCPUs (AMD EPYC)."]}